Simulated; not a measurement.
{"material": "amorphous SiO₂/largely crystalline HfO₂ with an oxide layer of 50% Mg and 50% Zr", "family": "dipole layers between amorphous silica and largely crystalline hafnia", "design": {"dopant": "Zr", "codopant": "Mg", "share": 50}, "added_cations_1e14_per_cm2": {"Mg": 3.63, "Zr": 3.63}, "method": "Learned potentials made this structure. NEP89 quenched the two films, and PET-MAD relaxed them, and then, with every mass set to 25 u, melted the middle of the stack at 5000 K, held it at 3200 K for 4.5 ps, cooled it to 1400 K in 9 ps and then to 100 K, and relaxed it. r²SCAN at 500 eV (PAW, Γ point, dipole correction) then relaxed it for up to 12 steps, towards 0.12 eV/Å. Atoms tagged 0 stayed where the potentials put them, and those tagged 2 moved as one body. The undoped stacks' and crystalline oxides' values were calculated beforehand in the DFT code, with the same PAW files. A threshold shift is the vacuum step of a blank, which is the same stack with a layer of HfO₂, less this stack's.", "check_against_measurements": "This method missed its check: for six elements, differences between mean shifts were 0.32 V off, where 0.25 was allowed and predicting no change gives 0.44. That supports a large change's direction, and not its size. The other quantities are unchecked. No measured shift was compared for Zr.", "limits": "There is no silicon channel, gate metal or fixed charge, and the layer was put at the interface by hand. The potentials have no explicit long-range electrostatics. PET-MAD's energies favour large dipoles more than r²SCAN's do, so it probably exaggerates differences between layers. The slab's free faces can set its gap. The melt's height is fixed by an assumed volume for each oxide, which the added thickness mostly repeats.", "note": "This is one small glass. Its step scatters from glass to glass by 0.6 to 1.2 V, depending on the layer, so only the mean of many is a prediction. A state's shares are as the DFT code divides it among the atoms, and another division would give other shares.", "zero_of_the_shifts": "The blank only adds HfO₂ to HfO₂, which should shift nothing, yet its vacuum step lies 0.26 ± 0.05 V from that of the stack with no layer, for an unknown cause. So the zero of these shifts is unsure by about that much, and those from the blank were mostly more negative than the measured ones. This layer's mean shift is negative from the blank and positive from the stack with no layer, so the calculation doesn't show which way it moves a threshold.", "threshold_shift_of_all_cells_V": {"mean": -0.186, "standard_error": 0.068, "cells": 127, "mean_from_the_stack_with_no_layer": 0.075}, "r2SCAN": {"vacuum_step_hafnia_less_silica_eV": -1.364, "slab_gap_eV": 3.882, "highest_filled_state_shares": {"Si": 0.04, "O": 0.94, "Hf": 0.0, "Mg": 0.01, "Zr": 0.0}, "lowest_empty_state_shares": {"Si": 0.01, "O": 0.31, "Hf": 0.1, "Mg": 0.01, "Zr": 0.57}, "threshold_shift_V": -0.009, "largest_force_left_eV_per_angstrom": 0.114, "dopants": {"Mg": {"effective_coordination_number": 4.28, "oxygen_bond_angstrom": 2.057, "share_of_its_oxygens_on_Si": 0.47, "share_of_its_oxygens_on_Hf": 0.53}, "Zr": {"effective_coordination_number": 5.29, "oxygen_bond_angstrom": 2.075, "share_of_its_oxygens_on_Si": 0.42, "share_of_its_oxygens_on_Hf": 0.58}}, "Si_O_Si_bridges": 43, "oxygens_on_one_Si": 10, "O_O_bonds": 0}, "structure_from_the_learned_potentials": {"cell_angstrom": [10.5, 10.5, 29.0], "elements": "Si Si Si O Si O Si O O O O Si Si Si Si O O Si O Si Si O O Si O Si O O Si O O Si O Si O Si Si O Si Si Si O O O O O O O O Si O O O O Si O O O O O O O O O O O O O O O O O O Hf Hf O O O O O O O O O Hf O O O O O O O O Hf O O O Hf O Hf O O Hf O Hf Hf Hf O O O Hf O O Hf Hf O O Hf O O Hf Hf O O O Hf Hf O O Hf Hf O Hf O O O O Hf Hf O O Hf O O Mg Zr O O O O O Zr Zr O Mg Mg Mg O O O O O Zr O", "tags": "10111100011101110101110110100110100001000111000001010100100100000101011121111211211122212221211122121122112222222211222211212111121121211212122111111111111111111111", "positions_angstrom": [[3.36, 7.804, 13.129], [4.583, 10.281, 6.362], [4.453, 6.419, 10.668], [0.313, 2.527, 11.044], [8.801, 9.665, 13.752], [8.517, 3.74, 10.256], [7.96, 3.932, 8.747], [3.571, 0.845, 5.604], [2.392, 4.998, 7.866], [6.202, 1.428, 16.158], [5.708, 7.02, 9.841], [9.25, 7.435, 11.837], [2.43, 1.911, 6.12], [1.666, 2.649, 11.935], [4.559, 3.272, 10.584], [3.203, 0.559, 10.196], [4.439, 0.126, 7.964], [8.178, 5.526, 13.701], [9.932, 1.533, 7.62], [6.95, 3.234, 12.568], [9.202, 2.418, 10.954], [4.416, 6.998, 12.168], [4.771, 2.489, 9.142], [3.32, 0.212, 11.838], [4.72, 4.851, 10.507], [3.667, 1.329, 8.766], [3.016, 6.684, 9.993], [2.744, 3.464, 5.692], [8.448, 7.494, 6.918], [4.174, 7.977, 14.561], [2.07, 1.153, 12.535], [3.612, 7.319, 6.649], [2.082, 6.859, 13.447], [7.721, 10.218, 6.18], [0.664, 5.128, 6.0], [2.115, 6.365, 8.697], [6.062, 6.389, 8.387], [8.348, 2.408, 12.335], [2.249, 4.91, 6.241], [8.604, 1.15, 8.474], [9.87, 1.815, 6.016], [3.023, 3.085, 11.131], [10.467, 8.059, 10.912], [8.636, 6.652, 10.503], [9.361, 3.34, 5.679], [0.924, 1.578, 5.551], [7.606, 2.42, 8.289], [9.434, 7.773, 8.196], [8.337, 8.736, 5.878], [9.925, 7.179, 9.599], [4.711, 6.505, 7.527], [5.821, 2.841, 11.495], [7.852, 10.403, 7.793], [10.146, 10.442, 13.52], [9.651, 4.77, 6.422], [9.295, 4.494, 7.995], [0.615, 6.178, 9.237], [6.132, 10.405, 5.835], [3.072, 6.178, 5.592], [9.507, 6.246, 12.992], [4.128, 8.732, 6.062], [7.008, 7.414, 7.612], [8.808, 6.131, 6.088], [6.715, 4.896, 8.377], [2.352, 7.602, 7.658], [8.948, 8.926, 15.274], [8.712, 0.802, 5.437], [2.878, 9.196, 12.404], [2.51, 1.845, 7.748], [8.927, 1.073, 10.053], [7.198, 4.862, 12.598], [6.394, 2.824, 14.037], [8.614, 1.719, 23.49], [3.329, 6.94, 19.446], [8.438, 10.484, 19.523], [4.507, 5.328, 19.853], [4.34, 10.301, 17.863], [8.584, 3.47, 21.536], [1.28, 3.714, 13.068], [9.686, 1.743, 19.692], [0.93, 8.705, 23.563], [4.525, 8.694, 19.881], [8.78, 1.736, 16.171], [2.021, 5.971, 18.446], [4.738, 5.208, 22.02], [8.618, 8.712, 23.499], [8.581, 10.459, 21.544], [1.414, 3.348, 17.725], [5.858, 3.461, 21.723], [3.368, 1.712, 23.502], [8.587, 6.97, 21.534], [4.402, 1.472, 19.866], [0.614, 6.964, 21.734], [2.828, 2.701, 16.276], [3.571, 1.062, 15.262], [7.208, 5.326, 19.282], [3.37, 8.703, 23.49], [7.328, 6.961, 23.116], [4.722, 6.947, 17.729], [9.994, 5.216, 22.021], [8.614, 4.396, 14.749], [7.37, 7.38, 17.422], [7.323, 3.465, 23.116], [3.335, 6.941, 21.542], [8.511, 7.041, 19.338], [3.095, 10.433, 19.464], [9.994, 8.711, 22.033], [3.329, 10.464, 21.545], [3.33, 3.452, 21.536], [3.368, 5.199, 23.496], [9.995, 1.713, 22.028], [0.927, 1.714, 23.558], [0.925, 5.213, 23.554], [7.326, 10.463, 23.124], [5.87, 8.68, 18.281], [7.261, 8.621, 19.736], [0.606, 3.463, 21.737], [2.079, 10.459, 23.133], [6.179, 8.709, 23.548], [0.608, 10.46, 21.75], [8.272, 3.484, 19.453], [5.49, 4.896, 18.142], [6.173, 5.212, 23.545], [1.45, 0.525, 18.48], [8.615, 5.22, 23.487], [0.377, 5.138, 17.869], [5.631, 1.596, 18.277], [9.503, 10.331, 17.68], [6.0, 5.1, 16.157], [2.078, 6.955, 23.127], [0.657, 9.037, 17.902], [2.076, 8.608, 19.261], [4.738, 1.713, 22.026], [9.782, 5.253, 19.764], [6.176, 1.718, 23.549], [7.15, 1.732, 19.724], [6.95, 10.435, 18.082], [4.746, 8.707, 22.023], [10.488, 1.842, 17.518], [5.853, 10.462, 21.739], [9.782, 8.824, 19.879], [2.078, 3.459, 23.125], [5.86, 6.957, 21.725], [0.147, 5.723, 15.895], [5.434, 1.053, 14.201], [1.319, 5.264, 14.308], [2.763, 4.391, 15.299], [4.339, 3.164, 17.631], [7.434, 0.022, 14.123], [9.365, 3.634, 17.74], [1.72, 9.214, 16.283], [7.38, 3.195, 15.844], [7.772, 10.446, 16.16], [6.818, 3.302, 17.892], [1.279, 0.416, 14.385], [3.67, 9.693, 16.003], [9.008, 7.131, 16.075], [1.052, 1.72, 15.832], [4.702, 0.548, 12.494], [7.472, 6.729, 14.566], [8.424, 8.579, 12.583], [5.871, 9.036, 16.176], [5.784, 7.081, 15.626], [9.978, 7.213, 17.851]]}, "structure_after_r2SCAN": {"cell_angstrom": [10.5, 10.5, 29.0], "elements": "Si Si Si O Si O Si O O O O Si Si Si Si O O Si O Si Si O O Si O Si O O Si O O Si O Si O Si Si O Si Si Si O O O O O O O O Si O O O O Si O O O O O O O O O O O O O O O O O O Hf Hf O O O O O O O O O Hf O O O O O O O O Hf O O O Hf O Hf O O Hf O Hf Hf Hf O O O Hf O O Hf Hf O O Hf O O Hf Hf O O O Hf Hf O O Hf Hf O Hf O O O O Hf Hf O O Hf O O Mg Zr O O O O O Zr Zr O Mg Mg Mg O O O O O Zr O", "tags": "10111100011101110101110110100110100001000111000001010100100100000101011121111211211122212221211122121122112222222211222211212111121121211212122111111111111111111111", "positions_angstrom": [[3.315, 7.863, 13.034], [4.583, 10.281, 6.362], [4.458, 6.423, 10.661], [0.349, 2.537, 10.954], [8.746, 9.813, 13.603], [8.536, 3.751, 10.244], [7.96, 3.932, 8.747], [3.571, 0.845, 5.604], [2.392, 4.998, 7.866], [6.152, 1.597, 16.021], [5.707, 7.031, 9.836], [9.239, 7.555, 11.772], [2.43, 1.911, 6.12], [1.662, 2.672, 11.901], [4.584, 3.276, 10.578], [3.155, 0.588, 10.165], [4.439, 0.126, 7.964], [8.139, 5.662, 13.588], [9.932, 1.533, 7.62], [7.011, 3.324, 12.475], [9.238, 2.432, 10.93], [4.416, 7.019, 12.158], [4.771, 2.489, 9.142], [3.282, 0.267, 11.797], [4.728, 4.858, 10.51], [3.667, 1.329, 8.766], [3.016, 6.675, 9.994], [2.744, 3.464, 5.692], [8.448, 7.494, 6.918], [4.068, 8.098, 14.483], [2.039, 1.182, 12.518], [3.612, 7.319, 6.649], [2.014, 6.941, 13.298], [7.721, 10.218, 6.18], [0.664, 5.128, 6.0], [2.115, 6.365, 8.697], [6.062, 6.389, 8.387], [8.414, 2.483, 12.331], [2.249, 4.91, 6.241], [8.604, 1.15, 8.474], [9.87, 1.815, 6.016], [3.061, 3.094, 11.162], [10.473, 8.135, 10.857], [8.642, 6.699, 10.484], [9.361, 3.34, 5.679], [0.924, 1.578, 5.551], [7.606, 2.42, 8.289], [9.434, 7.773, 8.196], [8.337, 8.736, 5.878], [9.939, 7.196, 9.587], [4.711, 6.505, 7.527], [5.904, 2.857, 11.411], [7.852, 10.403, 7.793], [10.1, 10.563, 13.355], [9.651, 4.77, 6.422], [9.295, 4.494, 7.995], [0.62, 6.18, 9.249], [6.132, 10.405, 5.835], [3.072, 6.178, 5.592], [9.503, 6.393, 12.953], [4.128, 8.732, 6.062], [7.008, 7.414, 7.612], [8.808, 6.131, 6.088], [6.715, 4.896, 8.377], [2.352, 7.602, 7.658], [8.884, 9.08, 15.125], [8.712, 0.802, 5.437], [2.869, 9.233, 12.278], [2.51, 1.845, 7.748], [8.924, 1.079, 10.056], [7.24, 4.956, 12.452], [6.392, 2.991, 13.937], [8.519, 1.91, 23.308], [3.256, 7.116, 19.261], [8.371, 10.659, 19.346], [4.423, 5.508, 19.68], [4.264, 10.458, 17.691], [8.489, 3.661, 21.354], [1.206, 3.751, 12.997], [9.61, 1.933, 19.509], [0.835, 8.896, 23.382], [4.439, 8.881, 19.71], [8.715, 1.894, 16.021], [1.963, 6.129, 18.266], [4.644, 5.398, 21.838], [8.523, 8.902, 23.318], [8.486, 10.649, 21.362], [1.324, 3.524, 17.576], [5.764, 3.652, 21.542], [3.274, 1.903, 23.32], [8.492, 7.16, 21.353], [4.304, 1.649, 19.68], [0.519, 7.155, 21.553], [2.742, 2.875, 16.128], [3.542, 1.261, 15.162], [7.13, 5.518, 19.114], [3.275, 8.893, 23.308], [7.233, 7.151, 22.935], [4.642, 7.135, 17.561], [9.899, 5.406, 21.84], [8.575, 4.565, 14.665], [7.298, 7.541, 17.257], [7.228, 3.656, 22.934], [3.24, 7.132, 21.36], [8.441, 7.227, 19.159], [3.01, 10.604, 19.282], [9.899, 8.901, 21.851], [3.234, 10.655, 21.364], [3.235, 3.643, 21.355], [3.273, 5.389, 23.314], [9.9, 1.904, 21.847], [0.832, 1.904, 23.377], [0.83, 5.404, 23.372], [7.231, 10.653, 22.942], [5.796, 8.858, 18.122], [7.181, 8.792, 19.571], [0.511, 3.654, 21.556], [1.984, 10.65, 22.952], [6.084, 8.899, 23.366], [0.513, 10.651, 21.568], [8.188, 3.669, 19.282], [5.41, 5.07, 17.986], [6.078, 5.402, 23.364], [1.367, 0.695, 18.294], [8.52, 5.41, 23.305], [0.307, 5.315, 17.71], [5.549, 1.764, 18.117], [9.424, 10.496, 17.502], [5.94, 5.274, 16.013], [1.983, 7.146, 22.945], [0.582, 9.232, 17.659], [2.016, 8.778, 18.975], [4.643, 1.903, 21.844], [9.704, 5.448, 19.584], [6.081, 1.909, 23.367], [7.074, 1.904, 19.558], [6.876, 10.601, 17.929], [4.651, 8.897, 21.842], [10.408, 2.03, 17.358], [5.758, 10.653, 21.558], [9.711, 9.011, 19.701], [1.983, 3.65, 22.943], [5.765, 7.148, 21.544], [0.089, 5.893, 15.752], [5.369, 1.251, 14.1], [1.211, 5.37, 14.154], [2.688, 4.565, 15.157], [4.268, 3.339, 17.458], [7.389, 0.184, 13.973], [9.26, 3.831, 17.554], [1.602, 9.492, 16.004], [7.342, 3.361, 15.746], [7.702, 10.607, 16.003], [6.724, 3.48, 17.766], [1.182, 0.448, 14.371], [3.621, 9.867, 15.829], [8.931, 7.283, 15.908], [0.974, 1.893, 15.687], [4.662, 0.626, 12.439], [7.396, 6.872, 14.401], [8.368, 8.705, 12.452], [5.821, 9.208, 16.01], [5.719, 7.238, 15.483], [9.918, 7.409, 17.67]]}, "run_times": ["melt and quench of 2 cells with the learned potential PET-MAD, 64 runs (164 atoms): 2,145 to 4,724 s each on 4 vCPUs (AMD EPYC, Intel Xeon).", "r²SCAN relaxation, 127 runs (164 atoms): 98 to 1,416 s each on 16 vCPUs (AMD EPYC, Intel Xeon).", "HSE06 single point, 4 runs (164 atoms): 370 to 740 s each on 16 vCPUs (AMD EPYC, Intel Xeon)."]}